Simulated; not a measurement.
{"material": "amorphous ErLaO₃ on Si", "family": "amorphous insulators on silicon, germanium and other cubic channels", "design": {"channel": "Si", "host": "La", "guest": "Er", "share": 0.5, "nitrogen": 0}, "what": "one periodic stack of amorphous ErLaO₃ and Si(001), with two interfaces", "formula": "Er21La21O79Si88", "method": "A stack is periodic, with two abrupt interfaces on Si(001), and has no native oxide, interlayer, hydrogen or fixed charge. The insulator has just enough extra anions to take the electrons of the faces' cut bonds. The insulator was melted and quenched between the faces by the learned potential PET-MAD, with every mass set to 25 u, under restraints that keep the channel whole, its back bonds free of anions, the anions apart and the film unpolarised. Then r²SCAN relaxed it for up to about eight steps at one k-point, with the channel's inner planes held, and lined up the two sides by the potentials at their atoms. The insulator's edges are medians over 6 cells of the glass alone, which PET-MAD quenched and r²SCAN relaxed. They are from PBE0 with 1/ε∞ of exact exchange, in one snapshot of PET-MAD's zero-point and 300 K vibrations. The channel's edges are HSE06's at r²SCAN's lattice, with the valence edge raised as spin–orbit coupling raises r²SCAN's. The code is our DFT code, but for the channel's lattice and spin–orbit shift and the glass's ε∞, which are VASP's.", "check_against_measurements": {"summary": "This method failed its check, against internal photoemission from one group on 12 channels and photoemission from seven groups on silicon. Between channels, a change in the insulator's conduction edge over the channel's valence edge was 0.68 eV off (root mean square), where 0.5 was allowed and predicting no change gives 0.70. A change of insulator was 0.69 eV off for electrons, against 0.64, and 0.87 for holes, against 0.92. Without silica, both were about twice as far off as predicting no change. Against internal photoemission, the conduction edges of insulators other than silica lay 0.5 eV too low on silicon, on average, and 0.5 eV too high on germanium. Barriers for holes were 0.7 eV too high on average, and Al₂O₃'s and HfO₂'s on silicon 0.9 to 2.3 eV too high. Nine of the alloy channels weren't compared, SiGe among them. The channel's gap, which the barrier for electrons subtracts, is unchecked, as are the density, the permittivity and the bonds.", "properties": {}}, "known_limit": "Where our DFT code holds a lanthanide's 4f shell in the core, it uses pslibrary's PAW files with an added f projector. That projector was set by agreement with VASP, so a repeat in VASP isn't wholly independent.", "caveats": ["The potential feels no long-range field, and it sets where the ions near the interface end up, and so the interface's dipole. Melting eight pairs again in r²SCAN moved their mean barriers by up to 0.7 eV, and the standard errors leave that out.", "A stack has a gap if r²SCAN gives it over 0.3 eV at its one k-point. The others are averaged in, and the mean is unsound if they are the majority.", "The learned potential treated Er as Y. DFT has Er with its 4f shell in the core, so the edges leave out any 4f levels.", "By our own rule, a cell is partly crystallised if its cations' strongest Bragg peak is over half a perfect crystal's. Glassy ones have 0.15 to 0.4 of it, and some lie between.", "The hybrid's gaps of these glasses can miss those of real films by about 2 eV either way. Silica's is 9.9 eV against a measured 8.9 (Afanas'ev and Stesmans, 2000)."], "against_photoemission": "This very pair wasn't compared. In the check's AlLaO₃ on Si, the insulator's conduction edge over the channel's valence edge is within 0.1 eV of one group's measured value, and the barrier for holes is 0.36 eV above what follows from that group's gap of the insulator. In the check's LaLuO₃ on Si, the insulator's conduction edge over the channel's valence edge is 0.12 eV below one group's measured value, and the barrier for holes is 0.21 eV above what follows from that group's gap of the insulator. In the check's LaScO₃ on Si, the insulator's conduction edge over the channel's valence edge is 0.18 eV below one group's measured value, and the barrier for holes is within 0.1 eV of what follows from that group's gap of the insulator. This design may miss by another amount.", "this_stack": {"electron_barrier_ev": 1.369, "hole_barrier_ev": 2.786, "r2scan_gap_at_one_k_point_ev": 1.072}, "mean_of_all_stacks": {"electron_barrier_ev": 1.56, "hole_barrier_ev": 2.596, "percent_with_a_gap": 100.0}, "partly_crystallised": false, "strongest_bragg_peak_of_the_cations": 0.339, "mean_atom_of_the_channel_faces": {"bonds_to_insulator_anions": 2.062, "bonds_to_insulator_cations": 0.0, "bonds_along_the_face": 0.0, "share_with_under_four_bonds": 0.0}, "largest_force_left_ev_angstrom": 0.114, "quench_ps": 13.8, "structure_from_learned_potential": {"lattice_angstrom": [[10.88, 0.0, 0.0], [0.0, 10.88, 0.0], [0.0, 0.0, 31.19]], "sites_fractional": [["Si", 0.0396, 0.0172, 0.4427], ["Si", 0.2478, 0.232, 0.4329], ["Si", 0.0358, 0.5075, 0.4373], ["Si", 0.239, 0.7288, 0.4348], ["Si", 0.5235, 0.0273, 0.4359], ["Si", 0.7369, 0.2401, 0.4384], ["Si", 0.5264, 0.5312, 0.4411], ["Si", 0.7362, 0.7365, 0.4312], ["Si", 0.1366, 0.3737, 0.3908], ["Si", 0.3824, 0.1233, 0.3902], ["Si", 0.131, 0.8766, 0.3941], ["Si", 0.3792, 0.6197, 0.3931], ["Si", 0.6258, 0.3799, 0.3955], ["Si", 0.8849, 0.124, 0.3988], ["Si", 0.6251, 0.8789, 0.3913], ["Si", 0.8818, 0.6165, 0.3947], ["Si", 0.9997, 0.2504, 0.3505], ["Si", 0.2529, 0.9984, 0.3486], ["Si", 0.0006, 0.751, 0.3506], ["Si", 0.2554, 0.5007, 0.3477], ["Si", 0.5033, 0.2563, 0.3491], ["Si", 0.7566, 0.0046, 0.3505], ["Si", 0.4982, 0.7519, 0.3491], ["Si", 0.7524, 0.4985, 0.3498], ["Si", 0.125, 0.125, 0.3052], ["Si", 0.375, 0.375, 0.3052], ["Si", 0.125, 0.625, 0.3052], ["Si", 0.375, 0.875, 0.3052], ["Si", 0.625, 0.125, 0.3052], ["Si", 0.875, 0.375, 0.3052], ["Si", 0.625, 0.625, 0.3052], ["Si", 0.875, 0.875, 0.3052], ["Si", 0.0, 0.0, 0.2616], ["Si", 0.25, 0.25, 0.2616], ["Si", 0.0, 0.5, 0.2616], ["Si", 0.25, 0.75, 0.2616], ["Si", 0.5, 0.0, 0.2616], ["Si", 0.75, 0.25, 0.2616], ["Si", 0.5, 0.5, 0.2616], ["Si", 0.75, 0.75, 0.2616], ["Si", 0.125, 0.375, 0.218], ["Si", 0.375, 0.125, 0.218], ["Si", 0.125, 0.875, 0.218], ["Si", 0.375, 0.625, 0.218], ["Si", 0.625, 0.375, 0.218], ["Si", 0.875, 0.125, 0.218], ["Si", 0.625, 0.875, 0.218], ["Si", 0.875, 0.625, 0.218], ["Si", 0.0, 0.25, 0.1744], ["Si", 0.25, 0.0, 0.1744], ["Si", 0.0, 0.75, 0.1744], ["Si", 0.25, 0.5, 0.1744], ["Si", 0.5, 0.25, 0.1744], ["Si", 0.75, 0.0, 0.1744], ["Si", 0.5, 0.75, 0.1744], ["Si", 0.75, 0.5, 0.1744], ["Si", 0.125, 0.125, 0.1308], ["Si", 0.375, 0.375, 0.1308], ["Si", 0.125, 0.625, 0.1308], ["Si", 0.375, 0.875, 0.1308], ["Si", 0.625, 0.125, 0.1308], ["Si", 0.875, 0.375, 0.1308], ["Si", 0.625, 0.625, 0.1308], ["Si", 0.875, 0.875, 0.1308], ["Si", 0.9961, 0.0043, 0.0844], ["Si", 0.2465, 0.2554, 0.086], ["Si", 0.0045, 0.4926, 0.0871], ["Si", 0.2482, 0.7526, 0.0862], ["Si", 0.4985, 0.0018, 0.0882], ["Si", 0.7534, 0.2492, 0.0858], ["Si", 0.4982, 0.5032, 0.085], ["Si", 0.7497, 0.7485, 0.0854], ["Si", 0.1159, 0.3669, 0.0389], ["Si", 0.3759, 0.1285, 0.0444], ["Si", 0.1165, 0.8721, 0.0409], ["Si", 0.3749, 0.6346, 0.0404], ["Si", 0.6241, 0.3717, 0.043], ["Si", 0.8791, 0.135, 0.0368], ["Si", 0.6208, 0.8797, 0.0433], ["Si", 0.8711, 0.6086, 0.0442], ["Si", 0.9548, 0.2702, 0.9746], ["Si", 0.2595, 0.9952, 0.0019], ["Si", 0.0084, 0.7108, 0.0006], ["Si", 0.2319, 0.5186, 0.0003], ["Si", 0.5205, 0.2301, 0.9991], ["Si", 0.7237, 0.0216, 0.9992], ["Si", 0.4752, 0.7902, 0.9962], ["Si", 0.7538, 0.4799, 0.9965], ["La", 0.2331, 0.5852, 0.5296], ["O", 0.6166, 0.044, 0.7581], ["O", 0.9132, 0.1722, 0.9357], ["O", 0.8779, 0.8583, 0.5598], ["La", 0.974, 0.6041, 0.7376], ["O", 0.8527, 0.6127, 0.8713], ["O", 0.6941, 0.6616, 0.6102], ["O", 0.3304, 0.107, 0.8761], ["O", 0.0654, 0.3413, 0.9483], ["O", 0.7328, 0.2455, 0.6651], ["La", 0.9608, 0.4267, 0.8863], ["Er", 0.6041, 0.6188, 0.5428], ["O", 0.9345, 0.5815, 0.6611], ["O", 0.3651, 0.7809, 0.8737], ["La", 0.0195, 0.7541, 0.8489], ["O", 0.248, 0.5344, 0.656], ["Er", 0.0241, 0.0492, 0.6797], ["O", 0.3111, 0.2873, 0.4758], ["Er", 0.8146, 0.1808, 0.6012], ["O", 0.5253, 0.7706, 0.9478], ["O", 0.31, 0.7632, 0.4785], ["O", 0.6696, 0.125, 0.5573], ["O", 0.13, 0.5662, 0.8751], ["Er", 0.2487, 0.6696, 0.9171], ["O", 0.437, 0.2715, 0.5899], ["Er", 0.9504, 0.7301, 0.5139], ["O", 0.5606, 0.8263, 0.5464], ["O", 0.1723, 0.7905, 0.5519], ["O", 0.9474, 0.779, 0.7739], ["O", 0.467, 0.291, 0.9556], ["La", 0.3645, 0.1153, 0.6292], ["O", 0.7117, 0.8325, 0.684], ["Er", 0.4988, 0.3711, 0.7317], ["O", 0.88, 0.3736, 0.5984], ["La", 0.1591, 0.2462, 0.5294], ["La", 0.5464, 0.8228, 0.6272], ["O", 0.4777, 0.9914, 0.4835], ["O", 0.4054, 0.6193, 0.5765], ["O", 0.4314, 0.7285, 0.6795], ["Er", 0.6105, 0.692, 0.7226], ["O", 0.8038, 0.8152, 0.4683], ["O", 0.5308, 0.4775, 0.6743], ["O", 0.0271, 0.5753, 0.557], ["Er", 0.4134, 0.9473, 0.9063], ["O", 0.1098, 0.9432, 0.8182], ["O", 0.0853, 0.2406, 0.7759], ["La", 0.5174, 0.1974, 0.8326], ["O", 0.8835, 0.0578, 0.7332], ["O", 0.3945, 0.375, 0.865], ["O", 0.1032, 0.2305, 0.6649], ["Er", 0.5469, 0.4389, 0.9094], ["O", 0.2979, 0.4153, 0.7447], ["Er", 0.1674, 0.8531, 0.7596], ["O", 0.6202, 0.1241, 0.9814], ["O", 0.2064, 0.0183, 0.7158], ["La", 0.7365, 0.4651, 0.6484], ["O", 0.6355, 0.127, 0.451], ["La", 0.8663, 0.7823, 0.6329], ["La", 0.2256, 0.443, 0.8178], ["Er", 0.3087, 0.6112, 0.7225], ["O", 0.5165, 0.0088, 0.6681], ["O", 0.0148, 0.9513, 0.4882], ["O", 0.2264, 0.4084, 0.5737], ["O", 0.8503, 0.0181, 0.6405], ["La", 0.7904, 0.9333, 0.7942], ["O", 0.2042, 0.0631, 0.9596], ["Er", 0.4665, 0.7239, 0.8166], ["O", 0.5797, 0.0132, 0.8749], ["O", 0.363, 0.9067, 0.6041], ["O", 0.3715, 0.8387, 0.7657], ["O", 0.9254, 0.7539, 0.96], ["Er", 0.4274, 0.0179, 0.7354], ["O", 0.5797, 0.5996, 0.865], ["Er", 0.7078, 0.0538, 0.6921], ["O", 0.3009, 0.493, 0.9538], ["La", 0.0, 0.9554, 0.9415], ["O", 0.124, 0.6315, 0.4539], ["O", 0.1293, 0.2954, 0.8627], ["O", 0.4821, 0.5773, 0.7648], ["La", 0.7143, 0.5318, 0.8103], ["O", 0.7678, 0.9603, 0.954], ["Er", 0.2188, 0.2382, 0.7246], ["O", 0.0723, 0.9074, 0.6308], ["Er", 0.858, 0.4362, 0.5316], ["O", 0.8475, 0.3796, 0.973], ["Er", 0.3559, 0.8949, 0.5321], ["O", 0.9198, 0.4493, 0.8037], ["O", 0.183, 0.6368, 0.7828], ["Er", 0.1836, 0.1234, 0.8254], ["O", 0.7616, 0.3043, 0.4845], ["La", 0.8675, 0.2512, 0.7747], ["O", 0.2421, 0.0642, 0.5501], ["O", 0.683, 0.5441, 0.9562], ["Er", 0.0587, 0.9688, 0.5626], ["Er", 0.4013, 0.4587, 0.6184], ["O", 0.9854, 0.157, 0.5603], ["O", 0.1421, 0.7314, 0.7029], ["La", 0.7032, 0.9545, 0.5173], ["La", 0.0683, 0.4387, 0.6256], ["O", 0.6628, 0.2981, 0.8829], ["O", 0.6511, 0.7591, 0.7894], ["O", 0.3629, 0.8937, 0.9813], ["O", 0.7931, 0.612, 0.5183], ["O", 0.814, 0.1286, 0.8291], ["La", 0.5435, 0.2823, 0.5259], ["O", 0.6262, 0.6445, 0.4499], ["O", 0.1384, 0.1344, 0.4519], ["O", 0.8657, 0.8958, 0.8767], ["O", 0.1283, 0.6273, 0.9822], ["O", 0.3482, 0.159, 0.783], ["La", 0.2609, 0.2719, 0.9243], ["La", 0.2287, 0.7601, 0.6336], ["O", 0.0141, 0.4337, 0.4818], ["O", 0.7557, 0.5574, 0.73], ["O", 0.1301, 0.825, 0.9099], ["O", 0.4879, 0.4957, 0.4899], ["La", 0.7321, 0.7391, 0.9166], ["Er", 0.7502, 0.1073, 0.8962], ["O", 0.4037, 0.2169, 0.696], ["O", 0.6352, 0.3354, 0.7828], ["O", 0.6476, 0.428, 0.5634]]}, "structure_after_r2scan": {"lattice_angstrom": [[10.88, 0.0, 0.0], [0.0, 10.88, 0.0], [0.0, 0.0, 31.19]], "sites_fractional": [["Si", 0.0375, 0.0184, 0.4448], ["Si", 0.2456, 0.232, 0.4348], ["Si", 0.0332, 0.5097, 0.4353], ["Si", 0.2363, 0.7291, 0.4348], ["Si", 0.5175, 0.0266, 0.4382], ["Si", 0.7321, 0.2395, 0.4405], ["Si", 0.5256, 0.5285, 0.4413], ["Si", 0.7321, 0.7362, 0.4315], ["Si", 0.1363, 0.3731, 0.391], ["Si", 0.379, 0.1233, 0.3914], ["Si", 0.1289, 0.879, 0.3952], ["Si", 0.3772, 0.6191, 0.3938], ["Si", 0.6252, 0.3784, 0.3959], ["Si", 0.8825, 0.125, 0.4008], ["Si", 0.6228, 0.8815, 0.3923], ["Si", 0.8782, 0.618, 0.3944], ["Si", 0.9988, 0.2492, 0.3509], ["Si", 0.2517, 0.9982, 0.3487], ["Si", 0.0004, 0.7514, 0.3507], ["Si", 0.2551, 0.5001, 0.3477], ["Si", 0.502, 0.2548, 0.3495], ["Si", 0.7558, 0.0053, 0.351], ["Si", 0.498, 0.7516, 0.3496], ["Si", 0.7511, 0.4977, 0.3496], ["Si", 0.125, 0.125, 0.3052], ["Si", 0.375, 0.375, 0.3052], ["Si", 0.125, 0.625, 0.3052], ["Si", 0.375, 0.875, 0.3052], ["Si", 0.625, 0.125, 0.3052], ["Si", 0.875, 0.375, 0.3052], ["Si", 0.625, 0.625, 0.3052], ["Si", 0.875, 0.875, 0.3052], ["Si", 0.0, 0.0, 0.2616], ["Si", 0.25, 0.25, 0.2616], ["Si", 0.0, 0.5, 0.2616], ["Si", 0.25, 0.75, 0.2616], ["Si", 0.5, 0.0, 0.2616], ["Si", 0.75, 0.25, 0.2616], ["Si", 0.5, 0.5, 0.2616], ["Si", 0.75, 0.75, 0.2616], ["Si", 0.125, 0.375, 0.218], ["Si", 0.375, 0.125, 0.218], ["Si", 0.125, 0.875, 0.218], ["Si", 0.375, 0.625, 0.218], ["Si", 0.625, 0.375, 0.218], ["Si", 0.875, 0.125, 0.218], ["Si", 0.625, 0.875, 0.218], ["Si", 0.875, 0.625, 0.218], ["Si", 0.0, 0.25, 0.1744], ["Si", 0.25, 0.0, 0.1744], ["Si", 0.0, 0.75, 0.1744], ["Si", 0.25, 0.5, 0.1744], ["Si", 0.5, 0.25, 0.1744], ["Si", 0.75, 0.0, 0.1744], ["Si", 0.5, 0.75, 0.1744], ["Si", 0.75, 0.5, 0.1744], ["Si", 0.125, 0.125, 0.1308], ["Si", 0.375, 0.375, 0.1308], ["Si", 0.125, 0.625, 0.1308], ["Si", 0.375, 0.875, 0.1308], ["Si", 0.625, 0.125, 0.1308], ["Si", 0.875, 0.375, 0.1308], ["Si", 0.625, 0.625, 0.1308], ["Si", 0.875, 0.875, 0.1308], ["Si", 0.996, 0.0042, 0.0844], ["Si", 0.2455, 0.2564, 0.0861], ["Si", 0.004, 0.4928, 0.0872], ["Si", 0.249, 0.7512, 0.0865], ["Si", 0.4983, 0.0019, 0.0882], ["Si", 0.7534, 0.2487, 0.086], ["Si", 0.4973, 0.5041, 0.0852], ["Si", 0.749, 0.7485, 0.0856], ["Si", 0.1142, 0.366, 0.0387], ["Si", 0.3734, 0.1274, 0.0447], ["Si", 0.1159, 0.8692, 0.042], ["Si", 0.3736, 0.6339, 0.0396], ["Si", 0.6218, 0.3707, 0.0439], ["Si", 0.8767, 0.1322, 0.0365], ["Si", 0.6195, 0.8784, 0.0433], ["Si", 0.8679, 0.6074, 0.0445], ["Si", 0.9542, 0.2675, 0.9765], ["Si", 0.2558, 0.9928, 0.0027], ["Si", 0.0065, 0.7106, 0.0016], ["Si", 0.2291, 0.5176, 0.0004], ["Si", 0.5189, 0.2284, 0.9998], ["Si", 0.7218, 0.0194, 0.9993], ["Si", 0.4733, 0.7919, 0.9964], ["Si", 0.7514, 0.4767, 0.9967], ["La", 0.2148, 0.5819, 0.5284], ["O", 0.6171, 0.0411, 0.7578], ["O", 0.908, 0.1737, 0.9358], ["O", 0.8706, 0.8541, 0.5607], ["La", 0.954, 0.594, 0.7361], ["O", 0.8486, 0.5968, 0.8727], ["O", 0.6846, 0.6557, 0.6102], ["O", 0.3256, 0.0914, 0.8777], ["O", 0.0641, 0.3367, 0.9484], ["O", 0.735, 0.2354, 0.6643], ["La", 0.9582, 0.4131, 0.8867], ["Er", 0.5911, 0.6128, 0.5447], ["O", 0.9305, 0.5729, 0.6596], ["O", 0.3633, 0.77, 0.8746], ["La", 0.0175, 0.7439, 0.8478], ["O", 0.2397, 0.5217, 0.6547], ["Er", 0.0201, 0.038, 0.6812], ["O", 0.3146, 0.2834, 0.4776], ["Er", 0.8188, 0.1729, 0.6021], ["O", 0.5267, 0.7733, 0.9482], ["O", 0.3032, 0.7586, 0.4799], ["O", 0.672, 0.1256, 0.5588], ["O", 0.1286, 0.5558, 0.8746], ["Er", 0.2422, 0.6617, 0.9163], ["O", 0.3943, 0.2502, 0.5827], ["Er", 0.9333, 0.7262, 0.5152], ["O", 0.5518, 0.8191, 0.5485], ["O", 0.1617, 0.7815, 0.5534], ["O", 0.9336, 0.7616, 0.7765], ["O", 0.4644, 0.2907, 0.9567], ["La", 0.3553, 0.0985, 0.6315], ["O", 0.7065, 0.8285, 0.6854], ["Er", 0.4902, 0.3626, 0.731], ["O", 0.861, 0.3689, 0.5945], ["La", 0.1826, 0.2284, 0.5351], ["La", 0.5384, 0.8119, 0.6294], ["O", 0.4713, 0.9866, 0.4859], ["O", 0.3881, 0.62, 0.5766], ["O", 0.4276, 0.7165, 0.6828], ["Er", 0.6007, 0.6966, 0.726], ["O", 0.795, 0.8095, 0.4712], ["O", 0.5094, 0.453, 0.6712], ["O", 0.0102, 0.5728, 0.5554], ["Er", 0.4173, 0.9338, 0.9055], ["O", 0.1156, 0.9293, 0.8161], ["O", 0.0827, 0.2219, 0.7778], ["La", 0.5177, 0.1884, 0.833], ["O", 0.8793, 0.0475, 0.733], ["O", 0.3932, 0.3621, 0.866], ["O", 0.0941, 0.2209, 0.6692], ["Er", 0.5427, 0.4328, 0.9097], ["O", 0.2896, 0.4014, 0.7449], ["Er", 0.1877, 0.8416, 0.7601], ["O", 0.6202, 0.1247, 0.982], ["O", 0.2055, 0.0072, 0.7154], ["La", 0.7154, 0.4564, 0.6461], ["O", 0.6272, 0.1294, 0.4544], ["La", 0.8587, 0.7745, 0.633], ["La", 0.2327, 0.4315, 0.8194], ["Er", 0.3076, 0.59, 0.7198], ["O", 0.5163, 0.0036, 0.6688], ["O", 0.0097, 0.9524, 0.4905], ["O", 0.2108, 0.411, 0.5741], ["O", 0.8485, 0.0104, 0.6417], ["La", 0.7791, 0.9228, 0.7963], ["O", 0.1917, 0.0621, 0.9622], ["Er", 0.4397, 0.7065, 0.8146], ["O", 0.5793, 0.0093, 0.8766], ["O", 0.3538, 0.8928, 0.6072], ["O", 0.3847, 0.8488, 0.7677], ["O", 0.9212, 0.7557, 0.9618], ["Er", 0.4317, 0.0201, 0.7357], ["O", 0.5665, 0.5842, 0.8637], ["Er", 0.7084, 0.0458, 0.6916], ["O", 0.2958, 0.4903, 0.9537], ["La", 0.9963, 0.9522, 0.9387], ["O", 0.1191, 0.6332, 0.452], ["O", 0.1293, 0.2824, 0.863], ["O", 0.4808, 0.5624, 0.7616], ["La", 0.7015, 0.525, 0.8094], ["O", 0.7657, 0.9609, 0.9535], ["Er", 0.213, 0.2234, 0.7268], ["O", 0.0661, 0.896, 0.6326], ["Er", 0.8707, 0.4354, 0.5289], ["O", 0.8481, 0.3791, 0.9742], ["Er", 0.351, 0.8785, 0.5343], ["O", 0.9125, 0.4438, 0.7972], ["O", 0.2397, 0.6433, 0.7899], ["Er", 0.1849, 0.1092, 0.8263], ["O", 0.7572, 0.3053, 0.4869], ["La", 0.8652, 0.2374, 0.7753], ["O", 0.2398, 0.0385, 0.5517], ["O", 0.6778, 0.5372, 0.9562], ["Er", 0.0544, 0.9584, 0.5639], ["Er", 0.393, 0.4468, 0.6125], ["O", 0.001, 0.1515, 0.5695], ["O", 0.1448, 0.7115, 0.7085], ["La", 0.6907, 0.9505, 0.5186], ["La", 0.0573, 0.4221, 0.6266], ["O", 0.6584, 0.2923, 0.8848], ["O", 0.6362, 0.7502, 0.7918], ["O", 0.3626, 0.897, 0.9807], ["O", 0.7791, 0.6, 0.5205], ["O", 0.8062, 0.1214, 0.8319], ["La", 0.5378, 0.2785, 0.5266], ["O", 0.6213, 0.6452, 0.4493], ["O", 0.1376, 0.1344, 0.4548], ["O", 0.8622, 0.8791, 0.8749], ["O", 0.125, 0.6261, 0.9826], ["O", 0.3434, 0.1499, 0.7844], ["La", 0.2589, 0.2617, 0.9248], ["La", 0.2187, 0.7438, 0.6341], ["O", 0.0147, 0.4373, 0.4803], ["O", 0.7407, 0.559, 0.7268], ["O", 0.1252, 0.8148, 0.91], ["O", 0.4945, 0.4901, 0.4908], ["La", 0.7312, 0.7314, 0.916], ["Er", 0.7433, 0.1099, 0.8985], ["O", 0.3967, 0.2035, 0.6986], ["O", 0.625, 0.3275, 0.7824], ["O", 0.5839, 0.4308, 0.5757]]}, "definitions": "The barrier for holes is the channel's valence edge less the insulator's, and that for electrons is the insulator's conduction edge less the channel's. By our own rule, the glass's valence edge passes over one filled level for every 20 anions, which in oxides usually puts it 0.2 to 0.7 eV under the highest, and with nitrogen can put it further. Its conduction edge passes over up to as many empty levels that are spread over fewer than ten atoms.", "run_times": ["r²SCAN and HSE06 on the channel's crystal in our DFT code (8 atoms): 26 s on 16 vCPUs (Intel Xeon).", "melt, quench and vibrations of the glass with PET-MAD, 6 runs (95 atoms): 1,149 to 1,726 s each on 4 vCPUs (AMD EPYC).", "r²SCAN relaxation of the glass in our DFT code, 6 runs (95 atoms): 202 to 546 s each on 16 vCPUs (AMD EPYC, Intel Xeon).", "levels of the glass in our DFT code, once with HSE06 and twice with dielectric-dependent PBE0, 6 runs (95 atoms): 272 to 396 s each on 16 vCPUs (AMD EPYC).", "melt and quench of the insulator on the channel with PET-MAD, 10 runs (209 atoms): 539 to 1,199 s each on 16 vCPUs (AMD EPYC, Intel Xeon).", "r²SCAN relaxation of the stack in our DFT code, 10 runs (209 atoms): 156 to 407 s each on 16 vCPUs (AMD EPYC, Intel Xeon)."]}